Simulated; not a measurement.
{"formula": "ScFeGa", "space_group": "Amm2", "property": "orbital make-up of the electronic states", "method": {"name": "r²SCAN, with Löwdin's projections of the states", "program": "our DFT code", "known_error": "In our tests on 61 crystals, our DFT code and VASP agreed within 0.05 eV on a centre and 1 point on a share nine times in ten, but another choice of orbitals often changes a share by 10 to 60% of itself, and typically moves a centre by 0.1 eV, or by 0.3 for an early metal's d and 0.7 for a metal's p."}, "notes": ["Our DFT code projects the states on free atoms' orbitals, made orthogonal by Löwdin's method, and our own script averages over energy, so counts and shares are approximate.", "A shell's centre is the mean energy of the middle 80% of its filled states, over all its element's atoms, and its marks are the means around their 10% and 90% points. Its count includes its share of the bonds, so a formally empty shell has one too.", "Energies are from the Fermi level, and states are counted down to −12 eV, or −17 for Sc 3d, Ga 4s and Ga 4p. A shell may have gaps between its marks, so its centre is a mean and needn't be a level. Weight in a distant band can pull a mark far out, and the centre too.", "Densities of states are of both spins, and are converged to about 5%, except beside narrow peaks and in dips. Those at the Fermi level are averaged over about 0.1 eV, so beside a steep edge they take in its tail.", "The rest of the states lies in shells that aren't named, such as most elements' outer s, or in no orbital, as between the atoms. Most metals' empty p shells aren't projected on, so their neighbours' counts and shares take in part of that weight.", "The d shell of Sc is wide enough to take in part of the neighbours' states, so its weight in the filled states and at the Fermi level can be too high.", "The remaining notes are on the crystal's structure and ground state.", "r²SCAN puts the magnetic metals Cr, Fe and Co too low in energy beside many of their compounds, so one that has been made can seem unstable, most of all where that element is among its competing phases.", "r²SCAN can give a metal moments that are too large, or that the real one lacks, and can choose the wrong order."], "structure": {"cell": {"a": 8.4, "b": 5.154, "c": 8.773}, "sites": [["Sc", "4c", 0.1769, 0, 0], ["Sc", "4c", 0.3058, 0, 0.3381], ["Fe", "2a", 0, 0, 0.4994], ["Fe", "2b", 0.5, 0, 0.838], ["Fe", "4d", 0, 0.2351, 0.256], ["Ga", "4c", 0.2401, 0, 0.6773], ["Ga", "4e", 0.5, 0.2439, 0.0825]], "relaxed_in": "r²SCAN", "starting_structure": "a guess, made by putting other elements into another crystal's structure, and relaxing or resizing it with learned potentials"}, "values": {"filled_shells": {"Sc 3d": {"electrons_per_atom": 1.9, "centre_eV": -1.67, "lower_mark_eV": -4.8, "upper_mark_eV": -0.4}, "Fe 3d": {"electrons_per_atom": 6.8, "centre_eV": -2.3, "lower_mark_eV": -3.8, "upper_mark_eV": -0.6}, "Ga 4s": {"electrons_per_atom": 1.1, "centre_eV": -6.93, "lower_mark_eV": -9.8, "upper_mark_eV": -2.5}, "Ga 4p": {"electrons_per_atom": 2.6, "centre_eV": -3.18, "lower_mark_eV": -7.3, "upper_mark_eV": -0.8}}, "states_at_the_fermi_level_per_eV_per_atom": 0.39, "mean_states_per_eV_per_atom_in_ranges_from_the_fermi_level": {"−1.5 to 0 eV": 0.89, "−0.3 to 0 eV": 0.63, "0 to 0.3 eV": 0.48, "0 to 1.5 eV": 0.73}, "shares_at_the_fermi_level_percent": {"Fe 3d": 38, "Sc 3d": 35, "Ga 4p": 17, "Ga 4s": 2, "the rest": 8}, "states_at_the_fermi_level_per_eV_per_atom_of_its_element": {"Sc 3d": 0.4, "Fe 3d": 0.44, "Ga 4s": 0.018, "Ga 4p": 0.2}}, "ground_state": {"method": "r²SCAN", "program": "our DFT code", "energy_above_hull_meV_per_atom": 37, "magnetic_order": "ferromagnetic"}, "notes_on_the_results": {"notes": ["Within 1.5 eV of the Fermi level the density of states, per eV and atom and averaged over about 0.1 eV, is highest (1.33) at −0.70 eV. It stays above half of that from −1.88 to −0.18 eV, which reaches beyond those 1.5 eV. Within 1.5 eV of the Fermi level it is lowest (0.39) at the Fermi level."]}, "run_times": {"this_property": ["Our DFT code, r²SCAN single point with density of states (12 atoms, 320 k-points, 1,800-point k-mesh for the density of states, spin-polarised): 3.3 min on 16 vCPUs (Intel Xeon)."]}}